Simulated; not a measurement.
{"material": "amorphous Ge₃₉Sb₁₂Se₂₇S₂₂", "nominal_atomic_percent": {"Ge": 39.0, "S": 22.0, "Sb": 12.0, "Se": 27.0}, "how_its_cells_were_made": "A learned potential (a NEP) cooled 6 melts of about 100 atoms (starting temperature 1200 K) at 0.7 K/ps, under 0.3 GPa, and another, PET-MAD, annealed them. VASP, in r²SCAN+rVV10 without spin, then relaxed each glass's atoms and volume at 0 K. The melts were cooled under a load, which was chosen to bring six trial glasses near their measured densities. So fast a quench leaves more disorder than a real glass has, and the composition may really crystallise or unmix.", "cell": "Number 2 of 6. One cell's values scatter about the glass's.", "atoms_in_the_cell": {"Ge": 39, "S": 22, "Sb": 12, "Se": 27}, "structure": {"method": "A learned potential's quench, last relaxed in r²SCAN+rVV10 by our DFT code.", "cubic_cell_side_angstrom": 13.91, "positions_angstrom": {"Ge": [[5.99, 0.19, 12.09], [13.62, 5.25, 2.6], [12.94, 7.66, 1.94], [1.06, 2.05, 9.8], [5.56, 2.93, 7.42], [8.0, 6.74, 11.41], [7.73, 0.26, 3.82], [13.31, 1.6, 2.07], [9.87, 0.06, 6.46], [9.02, 6.65, 1.04], [1.51, 2.82, 4.68], [7.13, 12.08, 6.51], [5.91, 8.74, 7.66], [4.45, 10.82, 4.3], [0.82, 8.62, 12.64], [11.71, 0.48, 3.66], [5.34, 7.61, 13.6], [12.92, 8.89, 10.9], [12.85, 5.24, 12.05], [9.53, 0.35, 12.27], [6.67, 4.31, 0.75], [4.09, 5.33, 3.77], [9.04, 10.3, 7.59], [13.16, 0.82, 12.38], [10.58, 13.75, 9.72], [1.27, 5.05, 9.4], [10.54, 8.45, 1.87], [0.91, 10.64, 5.35], [6.06, 11.84, 9.43], [0.93, 9.54, 1.67], [9.86, 7.89, 10.14], [8.69, 4.82, 7.37], [13.12, 0.14, 5.71], [3.51, 9.36, 1.25], [6.95, 6.52, 7.11], [7.21, 13.47, 1.53], [7.45, 2.49, 9.35], [2.76, 3.46, 0.97], [9.21, 6.32, 4.36]], "S": [[7.28, 8.49, 12.59], [4.57, 0.52, 10.37], [10.54, 11.38, 9.1], [7.02, 6.49, 4.85], [3.25, 3.87, 5.44], [7.26, 9.73, 9.22], [1.11, 5.88, 11.44], [0.38, 8.48, 5.2], [12.97, 7.18, 13.59], [1.07, 2.03, 12.07], [6.25, 9.91, 5.72], [9.91, 8.18, 7.91], [1.65, 6.37, 7.66], [11.95, 6.84, 10.28], [1.68, 1.82, 2.62], [9.62, 5.06, 2.57], [9.9, 8.42, 4.06], [13.88, 10.49, 13.8], [3.95, 8.74, 3.39], [7.57, 3.21, 6.29], [5.17, 5.28, 7.72], [5.05, 5.2, 13.1]], "Sb": [[8.76, 11.74, 4.28], [2.81, 12.92, 11.24], [13.39, 7.6, 7.34], [9.62, 2.01, 4.58], [3.36, 8.86, 8.64], [5.72, 5.28, 10.64], [11.49, 11.68, 3.44], [10.23, 10.96, 0.92], [10.54, 10.23, 11.3], [0.94, 13.39, 9.03], [7.48, 10.79, 1.84], [4.79, 0.2, 0.54]], "Se": [[4.18, 7.33, 10.77], [11.25, 2.16, 12.11], [13.43, 4.12, 4.74], [11.89, 1.04, 7.59], [9.23, 0.6, 0.77], [4.14, 11.55, 0.26], [13.89, 9.66, 8.82], [2.97, 11.01, 6.46], [8.35, 0.33, 8.46], [4.05, 10.61, 10.58], [1.07, 11.52, 3.17], [4.88, 3.35, 2.36], [9.33, 5.39, 12.95], [13.44, 13.68, 0.55], [10.56, 5.31, 6.04], [6.71, 6.72, 1.73], [7.61, 2.03, 11.82], [13.17, 12.78, 10.96], [2.08, 5.65, 2.1], [12.79, 3.66, 0.97], [1.46, 0.88, 6.05], [13.07, 11.78, 6.5], [2.98, 3.39, 9.39], [9.39, 4.0, 9.46], [13.32, 3.61, 9.02], [7.15, 12.08, 11.66], [5.85, 13.89, 5.27]]}}, "density": {"method": "The volume that VASP's r²SCAN+rVV10 gave after the learned potential's quench.", "known_error": "It was about 4% under the measured density in 32 chalcogenide glasses and films.", "g_per_cm3": 4.4}, "thermal_conductivity": {"method": "Calculated by the harmonic theory of Allen and Feldman, in r²SCAN+rVV10 without spin, by our plane-wave PAW DFT code. That relaxed the cell's atoms again at its volume, to 0.003 eV/Å, and found its force constants by perturbation theory, at 300 eV and Γ. They were interpolated to 4×4×4 wavevectors, with the long-ranged forces of the Born charges. A mode's diffusivity sums its couplings to the others by the heat flux, and we gave that sum's delta function a Gaussian's standard deviation of 0.46 meV, which is four spacings of the lower half of the modes. The modes have Bose–Einstein statistics, and the structure is frozen at every temperature. Anharmonicity, the long free paths of sound waves, any electrons' heat and a film's interfaces are left out.", "known_error": "It usually reads low, and it failed its check on changes. For about 35 chalcogenide glasses and films at room temperature, it gave a median of about 0.75 of the measured value, and 0.6 to 1.15 for eight in ten. Most bulk selenides read about 0.7, as did Ge₂Sb₂Te₅, the best-measured film, while one laboratory's films and two Te-rich glasses mostly read high. It followed the changes among bulk Ge–Ga–Se glasses, but among like tellurides it did worse than assuming none. Other temperatures are unchecked, and many such glasses soften or crystallise below 600 K.", "at_300_k_w_per_m_k": 0.184, "along_x_y_and_z_at_300_k_w_per_m_k": [0.17, 0.177, 0.207], "by_temperature_w_per_m_k": {"100 K": 0.163, "150 K": 0.175, "200 K": 0.18, "250 K": 0.183, "300 K": 0.184, "400 K": 0.186, "500 K": 0.187, "600 K": 0.187}}, "dielectric_response": {"method": "Perturbation theory in r²SCAN+rVV10 by our DFT code, on one shifted k-point, with the ions' part from the harmonic modes at Γ. One soft mode can dominate that part in a cell.", "known_error": "These weren't checked against measurements, and defect levels in a quenched cell's gap can inflate them. In 99 chalcogenide cells the electronic constant was a median 6% above that of a method in VASP, and the static one 9%. In this cell, the program warned that the k-points may be too few for this response.", "electronic_dielectric_constant": 11.0, "static_dielectric_constant": 24.3, "mean_born_charges_e": {"Ge": 2.11, "S": -2.1, "Sb": 1.34, "Se": -1.94}}, "run_times": ["r²SCAN+rVV10 relaxation, perturbation theory with a field and Allen–Feldman sums in our DFT code (100 atoms): 810 s on 16 vCPUs (AMD EPYC)."]}